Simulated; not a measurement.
{"formula": "Ba2IrTaO6", "space_group": "Fm-3m", "property": "effective masses", "method": {"name": "r²SCAN without spin–orbit coupling or phonons, as the bare bands' conductivity masses, averaged over each edge's carriers at 300 K", "program": "The DFT code and BoltzTraP2 26.3.1", "known_error": "We have no test on the edges of a gap that may lie between d levels, whose masses depend strongly on the functional."}, "notes": ["The distance to the next band is the least at one k-point, among the states within 0.1 eV of the edge.", "Spin–orbit coupling on its heavy atoms can change the masses markedly.", "The remaining notes are on the crystal's structure and ground state.", "In our tests on compounds of Rh, Ir, Pd, Pt or Au with oxygen or a halogen, the gap in r²SCAN was typically 30 to 50% narrower than HSE06's, which may itself be too wide.", "With spin–orbit coupling a gap in r²SCAN is usually too narrow, so it needn't be nearer the real one than the gap without."], "values": {"electron_mass_mₑ": 0.48, "electron_density_of_states_mass_mₑ": 4.1, "effective_density_of_conduction_states_at_300_K_per_cm3": 2.1e+20, "conduction_bottom_at": "Γ", "distance_to_the_next_conduction_band_eV": 0.0, "hole_mass_mₑ": 2.0, "hole_density_of_states_mass_mₑ": 11, "effective_density_of_valence_states_at_300_K_per_cm3": 9.3e+20, "valence_top_at": "X", "distance_to_the_next_valence_band_eV": 0.0}, "structure": {"cell": {"a": 8.116}, "sites": [["Ba", "8c", 0.25, 0.25, 0.25], ["Ir", "4a", 0, 0, 0], ["Ta", "4b", 0.5, 0.5, 0.5], ["O", "24e", 0.255, 0, 0]], "relaxed_in": "r²SCAN", "starting_structure": "a calculated one from the Alexandria database"}, "ground_state": {"method": "r²SCAN", "program": "dft", "energy_above_hull_meV_per_atom": 16, "magnetic_order": "none"}, "notes_on_the_results": {"notes": ["The conduction band comes within 0.02 eV of its bottom at X too.", "Two bands meet at the conduction bottom.", "Two bands meet at the valence top."]}, "run_times": {"this_property": ["r²SCAN single point with band energies, 3 runs (10 atoms, 4×4×4 k-mesh): from 6 s (bands at 20 k-points) to 15 s (bands at 120 k-points) on 4 vCPUs (AMD EPYC), summing to 27 s.", "r²SCAN single point with band energies, 4 runs (10 atoms, 4×4×4 k-mesh): from 7 s (bands at 247 k-points) to 17 s (bands at 320 k-points) on 16 vCPUs (AMD EPYC), summing to 47 s.", "BoltzTraP2, band interpolation and Boltzmann transport (10 atoms, 4 bands, 597 irreducible k-points): 21 s on 4 vCPUs (AMD EPYC).", "Together these used 16 vCPU-minutes."]}}